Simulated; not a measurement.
{"formula": "ZrCl2", "space_group": "R3m", "property": "relaxed structure and ground state", "method": {"name": "r²SCAN+D4", "program": "dft", "in_general": "The crystal is relaxed with density functional theory in a plane-wave PAW code, using r²SCAN+D4, with spin. That is r²SCAN, a meta-GGA functional, with the D4 correction for dispersion forces. DFT starts from a learned potential's guess (PET-MAD or PET-OMat) where that lies near the starting structure, and from the starting structure too where the guess goes far. A few collinear magnetic orders are tried wherever a moment survives, and the relaxation keeps the starting symmetry unless such an order lowers it. All this is at 0 K, for perfectly ordered crystals, without zero-point energy, spin–orbit coupling or a Hubbard U. D4 adds an attraction between pairs of atoms, whose strength goes by their elements, their numbers of neighbours and their estimated charges, and a term for triples. For many elements the pairs' strength can change abruptly with the number of neighbours, which put steps of up to 40 meV per atom in the energies of their measured crystals as we scaled the cells. Such steps turned up with Be, Na, Mg, K, Ca, Cr, Mn, Fe, Co, Ni, Rb, Sr, Tc, Ru, Pd, In, Sn, Cs, Ba, Eu, Re, Os, Tl and Pb, though seldom with some of them. Smaller ones, of up to about 7 meV per atom, also turned up with some of the other elements, most often Mo and W."}, "values": {"volume_Å3_per_atom": 21.86, "density_g_per_cm3": 4.1, "formation_energy_eV_per_atom": -2.021, "band_gap_eV": 1.04, "least_direct_gap_eV": 1.58, "magnetic_order": "none"}, "structure": {"cell": {"a": 3.397, "c": 19.695}, "sites": [["Zr", "3a", 0, 0, 0], ["Cl", "3a", 0, 0, 0.2465], ["Cl", "3a", 0, 0, 0.4202]], "relaxed_in": "r²SCAN+D4", "starting_structure": "a measured one from the Crystallography Open Database", "before_relaxation": {"space_group": "R3m", "cell": {"a": 3.382, "c": 19.38}, "sites": [["Zr", "3a", 0, 0, 0], ["Cl", "3a", 0, 0, 0.246], ["Cl", "3a", 0, 0, 0.421]]}}, "measured": ["Measured at an unlisted temperature: a = 3.382 Å and c = 19.380 Å (Vestnik Moskovskogo Universiteta, Khimiya 14, 67, 1973; COD 1530902). The relaxed volume is 2.5% larger. In the measured cell, the relaxed fractional coordinates put every atom within 0.02 Å of its measured place."], "notes_on_the_results": {"notes": ["Relaxed ZrCl₂: space group R3m, 3 atoms in the primitive cell, 21.86 Å³ per atom, 4.10 g/cm³", "Neighbours: Zr has 6 Cl at 2.60 Å and 6 Zr at 3.40 Å [ZrCl₆ trigonal prism]. Cl1 has 3 Zr at 2.60 Å. Cl2 has 3 Zr at 2.60 Å.", "The strongest bonds, judged by their lengths, form layers, and the shortest contact between those is Cl–Cl at 3.71 Å.", "Formation energy: −2.021 eV per atom, from ω-Zr (space group P6/mmm; r²SCAN+D4 puts this form 13 meV per atom lower than hcp Zr) and Cl₂ molecules.", "Magnetism: no moments. No lower state came from starting with parallel or opposed spins.", "Band gap (r²SCAN+D4): 1.04 eV, indirect, from a point near k = (0.34, 0.34, 0.15) to a point near k = (0.11, 0.13, 0.06). The least direct gap is 1.58 eV, at the zone-boundary point k = (0, 0, 1.5). Here k is in the reciprocal axes of the conventional cell."]}, "run_times": {"this_calculation": ["r²SCAN+D4 single point, 3 runs: from 2 s (3 atoms, 100 k-points, light settings) to 16 s (3 atoms, 196 k-points, spin-polarised) on 4 vCPUs (Intel Xeon), summing to 33 s.", "r²SCAN+D4 relaxation, 2 runs (3 atoms): 24 s (196 k-points, 9 steps) and 26 s (722 k-points, 4 steps) on 4 vCPUs (Intel Xeon).", "r²SCAN+D4 single point with band energies, 2 runs (3 atoms, 196 k-points): 4 s (bands at 25 k-points) and 6 s (bands at 100 k-points) on 4 vCPUs (Intel Xeon).", "Together these used 6.2 vCPU-minutes."]}}